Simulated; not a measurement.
{"formula": "Zn2Ti3O8", "space_group": "P6_3mc", "property": "band gap under pressure", "method": {"name": "r²SCAN, from cells of slightly less and more volume with the shape and atoms relaxed, at 0 K", "program": "dft", "known_error": "In our tests of r²SCAN on nine mostly stiff crystals without moments, the gap's dE/d ln V was on average 1.0 eV from the measured one and its dE/dP 7 meV per GPa, though a soft crystal's error per GPa can be many times that."}, "notes": ["The remaining notes are on the crystal's structure and ground state.", "The gap in r²SCAN is typically 20 to 30% too narrow, by our tests."], "caution": "Some of these results are doubtful; see the notes after them.", "values": {"gap_slope_with_pressure_meV_per_GPa": 0.7, "gap_slope_with_log_volume_eV": -0.12, "least_direct_gap_slope_with_log_volume_eV": -0.38, "hydrostatic_bulk_modulus_GPa": 156}, "structure": {"cell": {"a": 5.916, "c": 9.337}, "sites": [["Zn", "2b", "1/3", "2/3", 0], ["Zn", "2b", "1/3", "2/3", 0.388], ["Ti", "6c", 0.1624, 0.8376, 0.6741], ["O", "2a", 0, 0, 0.0665], ["O", "2b", "1/3", "2/3", 0.7851], ["O", "6c", 0.1622, 0.8378, 0.2737], ["O", "6c", 0.4824, 0.5176, 0.5518]], "relaxed_in": "r²SCAN", "starting_structure": "a calculated one from the Materials Project"}, "ground_state": {"method": "r²SCAN", "program": "dft", "energy_above_hull_meV_per_atom": 42, "band_gap_eV": 2.73, "magnetic_order": "none"}, "notes_on_the_results": {"notes": ["With 2% less and more volume (steps of 0.02 in ln V), and the shape and atoms relaxed, the pressure changes by +3.25 and −2.99 GPa, which is a bulk modulus of 156 GPa. Each 1% of volume changes a by 0.21% and c by 0.59%.", "The r²SCAN gap changes by +2 meV when squeezed and by −2 meV when stretched, so dE/d ln V is −0.12 eV and dE/dP is 0.7 meV per GPa.", "The least direct gap changes by +7 meV when squeezed and by −8 meV when stretched, so its dE/d ln V is −0.38 eV and its dE/dP is 2.4 meV per GPa.", "A slope of under 1 eV in the volume is within the method's error, so even its sign is unsure.", "The remaining notes are on the crystal's structure and ground state.", "The crystal lies 42 meV per atom above another structure of this formula, one from the Materials Project in space group P4_332."]}, "run_times": {"this_property": ["r²SCAN relaxation in a fixed cell, 5 runs (26 atoms, 196 k-points): from 12 s (1 step) to 32 s (5 steps) on 16 vCPUs (AMD EPYC), summing to 2.0 min.", "r²SCAN single point with band energies, 3 runs (26 atoms, 48 k-points): from 12 s (bands at 36 k-points) to 13 s (bands at 32 k-points) on 16 vCPUs (AMD EPYC), summing to 37 s.", "Together these used 42 vCPU-minutes."]}}